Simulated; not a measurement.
{"formula": "ScZr5In2", "space_group": "Pbam", "property": "orbital make-up of the electronic states", "method": {"name": "r²SCAN, with Löwdin's projections of the states", "program": "our DFT code", "known_error": "In our tests on 61 crystals, our DFT code and VASP agreed within 0.05 eV on a centre and 1 point on a share nine times in ten, but another choice of orbitals often changes a share by 10 to 60% of itself, and typically moves a centre by 0.1 eV, or by 0.3 for an early metal's d and 0.7 for a metal's p."}, "notes": ["Our DFT code projects the states on free atoms' orbitals, made orthogonal by Löwdin's method, and our own script averages over energy, so counts and shares are approximate.", "A shell's centre is the mean energy of the middle 80% of its filled states, over all its element's atoms, and its marks are the means around their 10% and 90% points. Its count includes its share of the bonds, so a formally empty shell has one too.", "Energies are from the Fermi level, and states are counted down to −17 eV. A shell may have gaps between its marks, so its centre is a mean and needn't be a level. Weight in a distant band can pull a mark far out, and the centre too.", "Densities of states are of both spins, and are converged to about 5%, except beside narrow peaks and in dips. Those at the Fermi level are averaged over about 0.1 eV, so beside a steep edge they take in its tail.", "The rest of the states lies in shells that aren't named, such as most elements' outer s, or in no orbital, as between the atoms. Most metals' empty p shells aren't projected on, so their neighbours' counts and shares take in part of that weight.", "The d shell of Sc is wide enough to take in part of the neighbours' states, so its weight in the filled states and at the Fermi level can be too high.", "These states are calculated without spin–orbit coupling, which would split In 5p."], "structure": {"cell": {"a": 6.335, "b": 12.621, "c": 4.463}, "sites": [["Sc", "2a", 0, 0, 0], ["Zr", "2c", 0, 0.5, 0], ["Zr", "4g", 0.0089, 0.2505, 0], ["Zr", "4h", 0.2418, 0.6284, 0.5], ["In", "4h", 0.2431, 0.8772, 0.5]], "relaxed_in": "r²SCAN", "starting_structure": "a calculated one from the Alexandria database"}, "values": {"filled_shells": {"Sc 3d": {"electrons_per_atom": 1.8, "centre_eV": -1.25, "lower_mark_eV": -3.6, "upper_mark_eV": -0.2}, "Zr 4d": {"electrons_per_atom": 3.1, "centre_eV": -1.36, "lower_mark_eV": -3.5, "upper_mark_eV": -0.3}, "In 5s": {"electrons_per_atom": 1.1, "centre_eV": -6.24, "lower_mark_eV": -7.1, "upper_mark_eV": -4.5}, "In 5p": {"electrons_per_atom": 2.5, "centre_eV": -2.27, "lower_mark_eV": -3.8, "upper_mark_eV": -1.0}}, "states_at_the_fermi_level_per_eV_per_atom": 0.95, "mean_states_per_eV_per_atom_in_ranges_from_the_fermi_level": {"−1.5 to 0 eV": 1.0, "−0.3 to 0 eV": 0.92, "0 to 0.3 eV": 0.85, "0 to 1.5 eV": 0.93}, "shares_at_the_fermi_level_percent": {"Zr 4d": 73, "Sc 3d": 13, "In 5p": 5, "the rest": 9}, "states_at_the_fermi_level_per_eV_per_atom_of_its_element": {"Sc 3d": 1.0, "Zr 4d": 1.11, "In 5s": 0.01, "In 5p": 0.19}}, "ground_state": {"method": "r²SCAN", "program": "our DFT code", "energy_above_hull_meV_per_atom": 18, "magnetic_order": "none"}, "notes_on_the_results": {"notes": ["Within 1.5 eV of the Fermi level the density of states, per eV and atom and averaged over about 0.1 eV, is highest (1.58) at the lower end of that range. Within 1.5 eV of the Fermi level it is lowest (0.18) at the upper end of that range."]}, "run_times": {"this_property": ["Our DFT code, r²SCAN single point with density of states (16 atoms, 144 k-points, 990-point k-mesh for the density of states): 44 s on 16 vCPUs (AMD EPYC)."]}}